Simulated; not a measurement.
{"reaction": "[La(C₂HO₄)(H₂O)₇]²⁺ ⇌ [La(C₂O₄)(H₂O)₆]⁺ + H₂O + H⁺", "what": "Loss of a proton from La(III) with 1 × oxalate, at a net charge of +2", "ligand": {"name": "oxalate", "as_a_neutral_molecule": "C₂H₂O₄", "SMILES_without_its_movable_protons,_and_with_its_donors_numbered": "[O-:1]C(=[O:2])C([O-:3])=[O:4]"}, "about": "An equilibrium in water at 25 °C and infinite dilution, of the sort that decides what wet etches, cleans and polishes dissolve and keep in solution. A complex here has one central atom, and is given in its lowest form found, with whatever number of bound waters that has. Ions and ligands are crossed to fill series, so many of these species would really precipitate, polymerise or react further, or form too slowly to be seen, and none of that is considered.", "series": ["Loss of a proton from M(III) with 1 × oxalate, at a net charge of +2", "Loss of a proton from La(III) with 1 × L, at a net charge of +2", "Loss of a proton from La(III) with n × oxalate, at a net charge of +4 − 2n", "Loss of a proton from La(III) with 1 × oxalate, at a net charge of q"], "method": {"solvent": "There are two models of the water, both inside a continuum. The fuller one gives each solute 12 explicit outer waters, beyond any that are bound to its centre. The other has no outer waters. The continuum has no hydrogen bonds, and hydrates small or highly charged ions too weakly, so without outer waters a reaction that neutralises charge is often too favourable by many powers of ten.", "structures": "The learned potential OrbMol-v2, with a cheap continuum and corrections from DFT, searched the number of bound waters, the donors, the protons' places, the shape and the conformation. The lowest forms were then relaxed in B3LYP-D4 by PySCF, in C-PCM water with SMD's radii, with def2-SVP on H to F, def2-TZVP on heavier atoms (less the main groups' f functions), and diffuse functions on N, chalcogens and halogens. They were ranked by their free energy in ωB97M-V, the main method, less 8 kJ/mol for each bound water, which is our estimate of its gain from outer waters. The lowest was given outer waters, as were any close second and any likely form with one or two more bound waters, which may last only among outer ones. The lowest of those was then taken, by that method and the potential's vibrations, or by DFT's own where those were in doubt. It's used in every method. The model with no outer waters uses the form from which that cluster was begun, which needn't be its own lowest. Except under its clusters, a species is described below as it is with no outer waters.", "outer_waters": "The learned potential searched about 250 arrangements of the outer waters on that form, and B3LYP-D4 relaxed the whole of the likeliest cluster in which the solute keeps its protons and ligands. Its vibrations are from one-sided differences of DFT's forces, less the potential's estimate of their anharmonic error. A solute X has the chemical potential of X(H₂O)₁₂, less that of (H₂O)₁₂ at a twelfth of the liquid's concentration. One minimum so stands for the liquid's many arrangements. Bound waters may come off as it relaxes, which leaves more than 12 outer ones, and those further ones are subtracted at water's own chemical potential. The solute's conformation isn't searched again among the waters, so it may keep an inner hydrogen bond that they would really open. A free ligand, or an ion with only water's ligands, usually has the mean of two or three independent searches. Any CCSD(T) value with outer waters is ωB97M-V's, plus what CCSD(T) changes in the reaction without them, in which each proton is for this counted as H₃O⁺ less H₂O. There is none if a species has another form among the waters.", "free_energies": "All methods share the terms for nuclear motion: a rigid rotor with B3LYP-D4's unscaled harmonic vibrations, from differences of its forces, with Grimme's free-rotor entropy for modes under about 100 cm⁻¹. Small imaginary wavenumbers, which waters' nearly free turns often give, count as real. The terms include the spin's multiplicity and the symmetry number, which for a complex and its clusters is that of its donors on the nearest ideal polyhedron, halved if it's chiral and its ligand isn't. A linear complex has the whole molecule's, if that is larger. Other forms, conformers and orbital degeneracy aren't counted. Solutes are at 1 mol/L, and water is the pure liquid.", "stand_ins": "So it searched again, with a closed-shell element standing in for the centre, for the forms and outer waters of [La(C₂HO₄)(H₂O)₇]²⁺, and for the forms and outer waters of [La(C₂O₄)(H₂O)₇]⁺. DFT relaxed both results with the real element, and the second was taken if it was clearly lower or a new form.", "energies": "Final energies are single points by PySCF, in the def2-TZVPD basis with density fitting, in SMD's continuum of water at 25 °C, with SMD18's radii for Br and I and at least 2 Å for each metal. Elements past Kr have def2's scalar-relativistic core potentials, and there is no other relativity, no spin–orbit coupling and no counterpoise correction. The second continuum is C-PCM, with 1.2 times the van der Waals radii (1.32 Å for H, and at least 2.4 Å for metals) and no surface tensions. The values in a vacuum are on the same structures. There most ions with two or more negative charges don't bind their last electrons, which only the basis holds in.", "water": "With outer waters, a water molecule's chemical potential is the step from (H₂O)₁₂ to (H₂O)₁₃, by the means of about 16 searches of each. Without them, it's that of one molecule in the continuum, at 55.34 mol/L.", "protons": "With outer waters, the proton's chemical potential is calculated, as the step from (H₂O)₁₂ to H⁺(H₂O)₁₂. Without them it isn't calculated: its hydration free energy is −1112.5 kJ/mol, which Tissandier and colleagues derived from measurements (as given by Kelly, Cramer and Truhlar, J. Phys. Chem. B 111, 408).", "properties": "Charges, spins and Wiberg's bond orders are of ωB97M-V's orbitals in SMD, in intrinsic atomic orbitals that are built on the free atoms' Hartree–Fock orbitals. The frontier levels are that calculation's too, where the lowest empty one is often a diffuse state, and the dipole is about the centre of mass.", "tests": "Of 464 species that were searched again with twice the starts, 13 came out over 14 kJ/mol lower with outer waters, which is 2.5 powers of ten in a constant, and 13 as much higher. The largest fall was 25 kJ/mol. Of 925 searches of outer waters on ions that had several, 1 ended over 25 kJ/mol above their middle one, or the lower of two. Such a stray is left out, but wouldn't be noticed in a complex with a ligand, which nearly always has only one. In 189 reactions with no outer waters, ωB97M-V/def2-QZVPPD was 2.9 kJ/mol from the main method on average (4.2% of their free energies' mean size). In 189 reactions with no outer waters, ωB97M-V by Psi4 was 0.9 kJ/mol from the main method on average (1.3% of their free energies' mean size).", "runs": "The runs below include those on rival forms, whose warnings needn't apply to the forms that are used."}, "results": [{"model": "with 12 outer waters", "equation": "[La(C₂HO₄)(H₂O)₇]²⁺ ⇌ [La(C₂O₄)(H₂O)₆]⁺ + H₂O + H⁺", "known_error": "Against 183 pKa values of complexes and oxoacids that were measured, or follow from measured constants, ωB97M-V's values with 12 outer waters were 1.6 powers of ten off on average (26% of their mean size), with a mean error of −0.3. The other methods' average misses were: PBE0-D3(BJ) 2.2, r²SCAN-D4 2.6, CCSD(T) 2.1 (on 81). Between like-charged cases that differ only in the ion or the ligand, the 1548 changes were off by 55% of their measured mean size, and 90% of the 1221 of a power of ten or more had the right sign. Within one oxidation state, the 563 changes were off by 80% of their measured mean size, and 85% of the 362 of a power of ten or more had the right sign. The check of ωB97M-V, whose marks were 2 powers of ten, 50% and 85%, was missed. For the 27 with this case's charges, the mean error was −0.4, with a standard deviation of 1.6. Too few have this ion or this ligand to give an error for those.", "scatter": "Independent searches of one solute's outer waters scatter by about 6 kJ/mol, which here is a standard deviation of about 1.4 in the value.", "pKa": {"ωB97M-V": 0.2, "PBE0-D3(BJ)": -2.3, "r²SCAN-D4": -1.4}, "agreement": "The 3 methods differ in sign, and span 2.5. They share the structures and the model of the water, whose errors aren't in that spread."}, {"model": "with no outer waters", "equation": "[La(C₂HO₄)(H₂O)₇]²⁺ ⇌ [La(C₂O₄)(H₂O)₇]⁺ + H⁺", "known_error": "Against 184 pKa values of complexes and oxoacids that were measured, or follow from measured constants, ωB97M-V's values with no outer waters were 3.7 powers of ten off on average (61% of their mean size), with a mean error of −1.6. The other methods' average misses were: PBE0-D3(BJ) 3.7, r²SCAN-D4 3.6, LC-ωPBE-D3(BJ) 3.8, CCSD(T) 4.3 (on 98). Between like-charged cases that differ only in the ion or the ligand, the 1583 changes were off by 91% of their measured mean size, and 87% of the 1256 of a power of ten or more had the right sign. Within one oxidation state, the 564 changes were off by 118% of their measured mean size, and 85% of the 363 of a power of ten or more had the right sign. The check of ωB97M-V, whose marks were 2 powers of ten, 50% and 85%, was missed. For the 27 with this case's charges, the mean error was −3.1, with a standard deviation of 2.6. Too few have this ion or this ligand to give an error for those.", "pKa": {"ωB97M-V": -1.2, "PBE0-D3(BJ)": 1.2, "r²SCAN-D4": 0.2, "LC-ωPBE-D3(BJ)": 1.3}, "agreement": "The 4 methods differ in sign, and span 2.5, or 208% of ωB97M-V's value. They share the structures and the model of the water, whose errors aren't in that spread.", "in_another_continuum": {"ωB97M-V in C-PCM": -2.4}}], "free_energy's_parts_kJ_per_mol": {"ωB97M-V energy in a vacuum": 849.2, "ωB97M-V SMD solvation": 311.8, "the protons' cited hydration": -1112.5, "B3LYP-D4 nuclear motion, with spin and symmetry": -55.4, "total with no outer waters": -7.0, "ωB97M-V change to the model with outer waters": 7.9, "total with 12 outer waters": 0.9}, "species": [{"species": "[La(C₂HO₄)(H₂O)₇]²⁺", "spin": "singlet", "coordination_number": 9, "shape": "capped square antiprismatic", "bonds_to_the_centre": [{"donor": "carboxyl O of C₂HO₄", "B3LYP-D4_lengths_Å": [2.571, 2.729], "ωB97M-V_bond_orders": [0.3, 0.21]}, {"donor": "H₂O", "B3LYP-D4_lengths_Å": [2.644, 2.65, 2.65, 2.651, 2.652, 2.66, 2.665], "ωB97M-V_bond_orders": [0.25, 0.25, 0.25, 0.24, 0.25, 0.24, 0.24]}], "ωB97M-V_charges_e": {"La": 1.72, "C₂HO₄": -0.68, "H₂O, on average": 0.14}, "the_ligands'_movable_protons_are_on": {"carboxyl O": 1}, "most_positive_proton": {"on": "O", "ωB97M-V_charge_e": 0.438, "B3LYP-D4_bond_length_Å": 0.983}, "ωB97M-V_levels_eV": {"highest filled": -10.44, "lowest empty": 0.284}, "ωB97M-V_dipole_D": 20.67, "ωB97M-V_SMD_solvation_energy_kJ_per_mol": -998.9, "B3LYP-D4_zero_point_energy_kJ_per_mol": 531.2, "symmetry_number": 1, "searched": {"relaxations by the learned potential": 440, "constitutions ranked by DFT": 64, "forms that DFT began to relax": 18}, "other_forms": [{"form": "[La(C₂HO₄)(H₂O)₈]²⁺", "spin": "singlet", "shape": "capped square antiprismatic", "donors": {"carboxyl O of C₂HO₄": 1, "H₂O": 8}, "the_ligands'_movable_protons_are_on": {"carboxyl O": 1}, "free_energy_above_it_with_no_outer_waters_kJ_per_mol": {"ωB97M-V": 9.5, "PBE0-D3(BJ)": 8.5, "r²SCAN-D4": 6.4, "LC-ωPBE-D3(BJ)": 12.9}}, {"form": "[La(C₂HO₄)(H₂O)₆]²⁺", "spin": "singlet", "shape": "dodecahedral", "donors": {"carboxyl O of C₂HO₄": 2, "H₂O": 6}, "the_ligands'_movable_protons_are_on": {"carboxyl O": 1}, "free_energy_above_it_with_no_outer_waters_kJ_per_mol": {"ωB97M-V": -0.8, "PBE0-D3(BJ)": -5.4, "r²SCAN-D4": 1.4, "LC-ωPBE-D3(BJ)": -6.0}}], "B3LYP-D4_harmonic_wavenumbers_cm⁻¹": "26 38 41 54 64 71 80 86 91 96 96 100 104 106 108 115 120 122 124 130 135 146 151 165 172 193 214 219 230 238 244 250 264 265 268 271 284 289 289 318 368 371 376 380 384 390 410 448 478 572 652 726 847 872 1203 1325 1439 1563 1565 1566 1568 1569 1569 1572 1686 1774 3573 3756 3759 3760 3760 3761 3762 3764 3834 3837 3838 3838 3841 3842 3844", "B3LYP-D4_atoms_Å": "La 0.000 0.000 0.000; O -0.810 4.591 -0.134; C -0.450 3.409 -0.241; O -0.909 2.383 0.326; C 0.739 3.141 -1.213; O 1.182 2.021 -1.401; O 1.226 4.201 -1.814; O -1.123 0.420 -2.364; O -0.533 0.209 2.587; O 2.090 1.067 1.236; O 1.261 -1.937 1.328; O -2.623 -0.278 0.263; O -0.826 -2.394 -0.816; O 1.846 -0.952 -1.636; H 0.713 4.984 -1.511; H -1.459 -0.364 -2.825; H -0.543 0.864 -3.003; H -1.274 0.798 2.801; H -0.734 -0.625 3.041; H 2.449 0.597 2.005; H 2.859 1.297 0.693; H 1.272 -2.806 0.897; H 2.183 -1.760 1.572; H -2.898 -0.874 0.978; H -3.067 0.564 0.455; H -0.266 -2.792 -1.501; H -1.724 -2.410 -1.182; H 2.354 -0.266 -2.097; H 2.510 -1.526 -1.221", "forms_compared_with_outer_waters": {"about": "Each is from its own search, and as DFT left it. Their free energies are by ωB97M-V and the learned potential's vibrations, and are unsure by about 10 kJ/mol. ", "forms": [{"form": "[La(C₂HO₄)(H₂O)₇]²⁺", "spin": "singlet", "shape": "capped square antiprismatic", "donors": {"carboxyl O of C₂HO₄": 2, "H₂O": 7}, "the_ligands'_movable_protons_are_on": {"carboxyl O": 1}, "free_energy_kJ_per_mol": 0}, {"form": "[La(C₂HO₄)(H₂O)₈]²⁺", "spin": "singlet", "shape": "capped square antiprismatic", "donors": {"carboxyl O of C₂HO₄": 1, "H₂O": 8}, "the_ligands'_movable_protons_are_on": {"carboxyl O": 1}, "free_energy_kJ_per_mol": 16}]}, "its_clusters_with_outer_waters": [{"hydrogen_bonds_given_to_the_outer_waters": 12, "hydrogen_bonds_taken_from_them": 6, "ωB97M-V_charge_on_them_e": 0.43, "B3LYP-D4_bonds_to_the_centre_Å": {"carboxyl O of C₂HO₄": [2.555, 2.763], "H₂O": [2.618, 2.64, 2.66, 2.682, 2.686, 2.717, 2.718]}, "ωB97M-V_chemical_potential_less_that_with_no_outer_waters_kJ_per_mol": -7.4}], "the_first_cluster's_B3LYP-D4_atoms_Å": "La 0.000 0.000 0.000; O -0.496 4.638 0.114; C -0.184 3.445 -0.072; O -0.658 2.423 0.475; C 0.929 3.164 -1.116; O 1.281 2.027 -1.372; O 1.457 4.217 -1.698; O -1.161 0.621 -2.311; O -0.859 0.311 2.522; O 2.243 0.649 1.230; O 0.672 -2.229 1.401; O -2.683 0.119 0.050; O -1.017 -2.276 -1.083; O 1.806 -0.935 -1.649; H 1.023 5.022 -1.340; H -2.090 0.399 -2.141; H -0.836 -0.036 -2.974; H -1.666 0.881 2.512; H -1.153 -0.560 2.871; H 2.019 1.127 2.068; H 2.931 1.188 0.757; H 0.719 -3.021 0.819; H 1.584 -2.137 1.762; H -3.002 -0.770 0.319; H -2.967 0.735 0.761; H -1.311 -2.134 -1.996; H -1.824 -2.482 -0.551; H 2.506 -0.310 -1.957; H 2.315 -1.708 -1.299; O 4.173 1.976 -0.122; H 4.217 1.461 -0.964; H 5.043 1.866 0.290; O 3.320 -1.744 1.853; H 3.878 -1.759 2.644; H 3.070 -0.798 1.691; O 4.040 0.463 -2.402; H 4.111 0.878 -3.275; H 4.567 -0.377 -2.446; O 0.788 -4.230 -0.532; H 0.399 -5.107 -0.399; H 0.077 -3.662 -0.916; O 5.243 -1.971 -2.274; H 5.308 -2.453 -3.112; H 4.558 -2.450 -1.753; O 1.245 1.752 3.503; H 0.440 1.210 3.320; H 1.611 1.401 4.329; O 0.072 -1.338 -3.759; H 0.478 -1.118 -4.611; H 0.799 -1.279 -3.094; O 3.280 -3.015 -0.614; H 3.385 -2.666 0.300; H 2.508 -3.620 -0.584; O -3.053 -2.535 0.716; H -2.615 -2.596 1.601; H -3.817 -3.129 0.737; O -2.726 4.517 1.817; H -1.923 4.624 1.252; H -2.524 4.998 2.634; O -3.130 1.831 2.216; H -3.890 1.737 2.808; H -2.992 2.806 2.095; O -1.509 -2.347 2.958; H -0.637 -2.469 2.502; H -1.489 -2.901 3.752"}, {"species": "[La(C₂O₄)(H₂O)₇]⁺", "spin": "singlet", "coordination_number": 9, "shape": "capped square antiprismatic", "bonds_to_the_centre": [{"donor": "carboxyl O of C₂O₄", "B3LYP-D4_lengths_Å": [2.531, 2.539], "ωB97M-V_bond_orders": [0.33, 0.32]}, {"donor": "H₂O", "B3LYP-D4_lengths_Å": [2.662, 2.668, 2.669, 2.675, 2.675, 2.678, 2.699], "ωB97M-V_bond_orders": [0.24, 0.23, 0.23, 0.23, 0.23, 0.24, 0.22]}], "ωB97M-V_charges_e": {"La": 1.67, "C₂O₄": -1.58, "H₂O, on average": 0.13}, "most_positive_proton": {"on": "O", "ωB97M-V_charge_e": 0.425, "B3LYP-D4_bond_length_Å": 0.97}, "ωB97M-V_levels_eV": {"highest filled": -9.57, "lowest empty": 0.327}, "ωB97M-V_dipole_D": 34.57, "ωB97M-V_SMD_solvation_energy_kJ_per_mol": -687.2, "B3LYP-D4_zero_point_energy_kJ_per_mol": 496.4, "symmetry_number": 1, "searched": {"relaxations by the learned potential": 1320, "constitutions ranked by DFT": 176, "forms that DFT began to relax": 29}, "other_forms": [{"form": "[La(C₂O₄)(H₂O)₆]⁺", "spin": "singlet", "shape": "dodecahedral", "donors": {"carboxyl O of C₂O₄": 2, "H₂O": 6}, "free_energy_above_it_with_no_outer_waters_kJ_per_mol": {"ωB97M-V": -0.2, "PBE0-D3(BJ)": -4.6, "r²SCAN-D4": 2.1, "LC-ωPBE-D3(BJ)": -5.8}}, {"form": "[La(C₂O₄)(H₂O)₈]⁺", "spin": "singlet", "shape": "tricapped trigonal prismatic", "donors": {"carboxyl O of C₂O₄": 1, "H₂O": 8}, "free_energy_above_it_with_no_outer_waters_kJ_per_mol": {"ωB97M-V": 30.8, "PBE0-D3(BJ)": 27.6, "r²SCAN-D4": 24.5, "LC-ωPBE-D3(BJ)": 34.4}}], "B3LYP-D4_harmonic_wavenumbers_cm⁻¹": "22 35 36 39 50 53 61 66 69 70 75 85 88 90 95 99 102 111 117 122 135 137 163 174 185 188 198 206 220 226 230 235 262 272 276 280 285 288 305 336 337 359 365 367 372 380 443 476 498 571 768 863 892 1335 1447 1560 1561 1564 1567 1568 1570 1579 1636 1638 3755 3757 3758 3759 3761 3761 3764 3835 3836 3837 3838 3840 3841 3845", "B3LYP-D4_atoms_Å": "La 0.000 0.000 0.000; O -1.623 -1.638 1.045; C -2.779 -1.302 1.454; O -3.629 -2.063 1.946; C -3.129 0.227 1.308; O -2.215 0.950 0.799; O -4.244 0.624 1.688; O 2.461 1.010 0.459; O -0.033 2.665 -0.132; O 0.206 0.561 2.594; O 1.544 -1.855 1.154; O 0.073 -2.243 -1.442; O 1.318 0.509 -2.271; O -1.730 0.240 -2.031; H -0.632 0.917 2.930; H -1.386 0.304 -2.935; H 2.456 1.945 0.720; H 0.280 3.066 -0.958; H -0.595 -2.868 -1.118; H 0.874 1.064 -2.931; H 2.282 -2.182 0.616; H -0.947 2.977 -0.028; H 2.151 0.966 -2.073; H 1.945 -1.578 1.993; H -0.121 -2.136 -2.386; H 2.950 0.555 1.162; H 0.871 1.232 2.813; H -2.365 0.968 -1.946", "its_clusters_with_outer_waters": [{"its_form_in_this_cluster": {"form": "[La(C₂O₄)(H₂O)₆]⁺", "spin": "singlet", "shape": "dodecahedral", "donors": {"carboxyl O of C₂O₄": 2, "H₂O": 6}}, "hydrogen_bonds_given_to_the_outer_waters": 12, "hydrogen_bonds_taken_from_them": 5, "ωB97M-V_charge_on_them_e": 0.44, "B3LYP-D4_bonds_to_the_centre_Å": {"carboxyl O of C₂O₄": [2.561, 2.566], "H₂O": [2.59, 2.612, 2.647, 2.654, 2.656, 2.689]}, "ωB97M-V_chemical_potential_less_that_with_no_outer_waters_kJ_per_mol": -6.6}], "the_first_cluster's_B3LYP-D4_atoms_Å": "La 0.000 0.000 0.000; O -1.766 -1.172 1.436; C -2.701 -0.557 2.051; O -3.615 -1.081 2.700; C -2.642 1.005 1.943; O -1.657 1.473 1.291; O -3.535 1.681 2.486; O 3.664 2.294 0.424; O 0.126 2.423 -0.905; O 1.455 1.379 1.740; O 2.121 -1.440 0.660; O -0.238 -2.434 -1.037; O 1.433 -0.017 -2.275; O -1.899 0.145 -1.787; H 0.970 2.182 2.041; H -1.609 -0.354 -2.577; H 3.399 3.170 0.040; H 0.347 2.504 -1.861; H -0.928 -2.990 -0.605; H 1.366 0.834 -2.768; H 2.869 -1.046 0.157; H -0.642 3.015 -0.758; H 2.369 -0.079 -1.972; H 2.319 -1.288 1.612; H -0.475 -2.361 -1.984; H 4.420 2.481 1.001; H 2.278 1.714 1.302; H -2.191 1.034 -2.112; O -0.188 3.518 2.269; H -0.456 3.750 3.171; H -0.889 2.909 1.923; O 1.021 2.403 -3.480; H 0.476 2.515 -4.273; H 1.735 3.094 -3.518; O 2.247 -0.690 3.330; H 3.100 -0.514 3.755; H 1.974 0.168 2.926; O -0.491 -1.454 -3.619; H -0.396 -1.749 -4.536; H 0.356 -1.022 -3.369; O -1.914 4.367 -0.687; H -1.163 4.933 -0.409; H -2.506 4.309 0.104; O 2.929 4.289 -3.323; H 2.933 4.461 -2.349; H 3.817 3.955 -3.523; O 0.443 5.425 0.427; H 0.455 6.310 0.822; H 0.238 4.803 1.171; O 3.850 -0.037 -0.985; H 4.745 -0.229 -1.300; H 3.889 0.848 -0.545; O 2.867 4.694 -0.602; H 3.490 5.390 -0.345; H 1.989 4.978 -0.232; O -3.608 4.228 1.474; H -3.558 3.330 1.890; H -3.314 4.840 2.166; O -2.781 2.597 -2.632; H -2.443 3.289 -2.018; H -2.438 2.845 -3.504; O -2.155 -3.676 0.500; H -2.080 -2.822 0.997; H -1.802 -4.352 1.098"}], "run_times": ["a search by a learned potential (OrbMol-v2, with a cheap continuum), with single points and forces by B3LYP-D4 in C-PCM water in PySCF, 3 runs (31 to 35 atoms): 867 to 1,140 s each on 16 vCPUs (AMD EPYC).", "relaxation of the likeliest forms by B3LYP-D4 in C-PCM water, in PySCF, 7 runs (28 to 32 atoms): 233 to 2,396 s each on 16 vCPUs (AMD EPYC, Intel Xeon).", "a search by a learned potential (OrbMol-v2, with a cheap continuum and a closed-shell stand-in for the centre), with single points and forces by B3LYP-D4 in C-PCM water in PySCF, 3 runs (31 to 34 atoms): 1,067 to 2,053 s each on 16 vCPUs (AMD EPYC, Intel Xeon).", "a search by a learned potential (OrbMol-v2, with a cheap continuum), with single points by B3LYP-D4 in C-PCM water in PySCF (3 atoms): 18 s on 8 vCPUs (AMD EPYC).", "relaxation of the likeliest forms by B3LYP-D4 in C-PCM water, in PySCF (3 atoms): 17 s on 4 vCPUs (AMD EPYC).", "vibrations by B3LYP-D4 in C-PCM water, in PySCF (3 atoms): 5 s on 4 vCPUs (AMD EPYC).", "def2-TZVPD single points in PySCF, in four functionals in SMD water, and in ωB97M-V also in C-PCM and a vacuum, 5 runs (3 to 25 atoms): 11 to 1,203 s each on 4 vCPUs (AMD EPYC, Intel Xeon).", "def2-TZVPD single points in PySCF, in four functionals in SMD water, and in ωB97M-V also in C-PCM and a vacuum, 13 runs (26 to 32 atoms): 495 to 1,218 s each on 8 vCPUs (AMD EPYC, Intel Xeon).", "vibrations by B3LYP-D4 in C-PCM water, in PySCF, 6 runs (25 to 31 atoms): 937 to 2,041 s each on 16 vCPUs (AMD EPYC, Intel Xeon).", "vibrations by B3LYP-D4 in C-PCM water, in PySCF (32 atoms): 1,014 s on 32 vCPUs (AMD EPYC).", "a search of outer waters by a learned potential (OrbMol-v2, with a cheap continuum), 3 runs (64 to 68 atoms): 771 to 2,078 s each on 32 vCPUs (AMD EPYC, Intel Xeon).", "relaxation with outer waters by B3LYP-D4 in C-PCM water, in PySCF, 6 runs (64 to 68 atoms): 840 to 1,996 s each on 32 vCPUs (AMD EPYC).", "a search of outer waters by a learned potential (OrbMol-v2, with a cheap continuum), with a closed-shell stand-in for the centre, 3 runs (64 to 68 atoms): 1,441 to 2,672 s each on 32 vCPUs (AMD EPYC, Intel Xeon).", "def2-TZVPD single points in PySCF, in three functionals in SMD water, 3 runs (64 to 68 atoms): 1,425 to 1,538 s each on 32 vCPUs (AMD EPYC, Intel Xeon).", "vibrations with outer waters by B3LYP-D4 in C-PCM water, in PySCF, 8 runs (64 to 65 atoms): 2,908 to 4,021 s each on 32 vCPUs (AMD EPYC, Intel Xeon).", "a search by a learned potential (OrbMol-v2, with a cheap continuum), with single points by B3LYP-D4 in C-PCM water in PySCF (31 atoms): 857 s on 16 vCPUs (AMD EPYC).", "relaxation of the likeliest forms by B3LYP-D4 in C-PCM water, in PySCF, 2 runs (19 to 22 atoms): 249 to 542 s each on 8 vCPUs (Intel Xeon).", "a search by a learned potential (OrbMol-v2, with a cheap continuum and a closed-shell stand-in for the centre), with single points by B3LYP-D4 in C-PCM water in PySCF (31 atoms): 813 s on 16 vCPUs (AMD EPYC)."]}